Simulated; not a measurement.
{"formula": "Hf2BBi", "space_group": "P6_3/mmc", "property": "plasma frequency and Fermi velocity", "method": {"name": "r²SCAN", "program": "The DFT code and BoltzTraP2 26.3.1", "known_error": "In our tests on 28 metals, its plasma frequencies missed the measured ones by 13% in the median and were mostly too high, most of all in the magnets Fe and FeSn, at 1.7 and 2.6 times the measured."}, "notes": ["BoltzTraP2 interpolated the bands from 1764 irreducible k-points. The sums over the Fermi surface are at 300 K, without spin–orbit coupling. The plasma frequency is Drude's, unscreened. All electrons are taken to have one mean free path λ, which isn't calculated. Correlations that make electrons heavier are left out."], "values": {"plasma_frequency_eV": 4.81, "rms_fermi_velocity_1e5_m_per_s": 5.86, "resistivity_times_mean_free_path_1e-16_ohm_m2": 13.8, "lowest_plasma_frequency_eV": 3.97, "highest_plasma_frequency_eV": 5.17, "resistivity_times_mean_free_path_along_best_axis_1e-16_ohm_m2": 12.8, "resistivity_times_mean_free_path_along_worst_axis_1e-16_ohm_m2": 16.3}, "structure": {"cell": {"a": 3.522, "c": 14.299}, "sites": [["Hf", "4f", "1/3", "2/3", 0.5855], ["B", "2a", 0, 0, 0], ["Bi", "2c", "1/3", "2/3", 0.25]], "relaxed_in": "r²SCAN", "starting_structure": "a calculated one from the Open Quantum Materials Database"}, "ground_state": {"method": "r²SCAN", "program": "dft", "energy_above_hull_meV_per_atom": 0, "magnetic_order": "none"}, "notes_on_the_results": {"notes": ["The plasma frequency is 5.17 eV in the ab plane and 3.97 along c, with a root mean square of 4.81. On their own k-mesh, these sums have 0.49 states per eV and atom at the Fermi level.", "The resistivity times λ is 12.8 × 10⁻¹⁶ Ω m² in the ab plane and 16.3 along c, with a harmonic mean of 13.8."]}, "run_times": {"this_property": ["r²SCAN single point with band energies, 2 runs (8 atoms, 363 k-points): 17 s (bands at 63 k-points) and 23 s (bands at 120 k-points) on 4 vCPUs (AMD EPYC).", "r²SCAN single point with band energies, 7 runs (8 atoms, 363 k-points): from 12 s (bands at 320 k-points) to 31 s (bands at 1,764 k-points) on 16 vCPUs (AMD EPYC), summing to 2.2 min.", "BoltzTraP2, band interpolation and Boltzmann transport, 5 runs (8 atoms): from 10 s (7 bands, 120 irreducible k-points) to 36 s (7 bands, 1,764 irreducible k-points) on 4 vCPUs (AMD EPYC), summing to 90 s.", "Together these used 45 vCPU-minutes."]}}